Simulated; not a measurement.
{"title": "A matched pair for the selective deposition of Mo: MoCp₂H₂, with no inhibitor, on TiN(100) and on SiO₂", "precursor": "MoCp₂H₂ [bis(cyclopentadienyl)dihydridomolybdenum]", "co-reactant": "H₂ [hydrogen]", "series": ["Selective deposition: MoCp₂H₂ [bis(cyclopentadienyl)dihydridomolybdenum], with no inhibitor, on two surfaces. The first is each member in turn, and the second is amorphous SiO₂ with 4.1 OH per nm²", "Selective deposition: each precursor, with no inhibitor, on two surfaces. The first is bare TiN(100), and the second is amorphous SiO₂ with 4.1 OH per nm²"], "method": "Plane-wave PAW DFT, on periodic slabs. Learned potentials quenched any glass and proposed the poses and paths, and r²SCAN+rVV10 refined the lowest, so it gives the structures, bond lengths and charges. The other functionals' energies are single points on those structures, with hybrids only where the slab has a gap. A lower pose or path may exist, and only a few sorts of first reaction were searched.", "known_errors": "Such calculations failed our test of whether they predict a measured selectivity. A kinetic rule, which we fixed beforehand, turned their energies into a call of growth on one surface, on the other, or with no selectivity. It was right for 22 of 50 published cases (44%), where always saying “no selectivity” is right for 25. Of the 25 selective cases it got 6 and had 3 backwards, and it called 9 of the other 25 selective. Where all the functionals agreed it was right for 19 of 38. On 24 further cases it got 11, as does that same guess. This tests the slabs, the energies and that rule together, and says nothing of any one energy's accuracy. The simpler comparisons of rates that are given here weren't tested themselves, and neither they nor the methods' agreement should be read as a forecast of whether or where a film grows. Each surface is one small, ideal patch, which is taken to stay as it is. A rate is that of the most reactive site that was found, however scarce, so a face with few such sites can seem as reactive as one with many. Steps, grain boundaries, dirt, later reactions, the precursor's decomposition in the gas and the growth of nuclei are left out, so a ratio of first steps' rates isn't a film's selectivity. This method's transition states missed our check against measurements: r²SCAN+rVV10 put 18 of 19, mostly of small molecules on silicon and metals, lower against the gas than experiments do, and was off by 0.38 eV on average (76% of their mean size, or 3.7 decades in a rate at 250 °C), and rev-vdW-DF2 by 0.30 eV (59%). A second check judged r²SCAN+rVV10's mean errors by pass marks that we fixed beforehand. Its measurements are mostly of small molecules, and its desorptions mostly of weakly bound ones, near 200 K. The 55 free-energy barriers to desorption from metals were 22% off, mostly too high, which passes, but is no better than guessing one value for all (rev-vdW-DF2 was 30% off, mostly too low, and misses). Without Au and Ag r²SCAN+rVV10's error is 32%, which would miss. The 31 on bare oxides and graphite were 18% off, which passes (rev-vdW-DF2 was 29% off, and misses). The 20 prefactors of desorption were 1.5 decades off, mostly too high, which only just passes, but is no better than guessing one value for all. The 16 free-energy barriers to a first reaction on metals were 26% off, mostly too low, which misses (rev-vdW-DF2 was 26% off, mostly too low, and misses). The 14 free-energy barriers to a layer's decomposition on metals were 51% off, mostly too high, which misses, and is no better than guessing one value for all (rev-vdW-DF2 was 50% off, and misses). The worst was four times too high, in a perfect layer that left its fragments no free site, and 3 more layers gave no value. The 10 chances that a precursor reacts at a collision were 4.2 decades off, too high in 8, which misses, and is no better than guessing one value for all (rev-vdW-DF2 was 4.0 decades off, too high in 8, and misses). About half of those references are our estimates from the dose that saturates a face, whereas the calculation is for its best site. The 12 chances that H₂ or CH₄ reacts at a collision with a metal were 1.6 decades off, too high in 12, which passes (rev-vdW-DF2 was 1.0 decades off, too high in 10, and passes). The 43 full layers' densities were 27% off, which misses. On metals the outcome was right for 42 of 43 molecules that react on heating, and 18 of 27 that leave whole, which misses. Another 5 of its slowest cases hadn't ended. No rate was checked for a precursor of Mo, Ru or Hf, on a native oxide, or for any precursor on a layer. The SiO₂ slab isn't in its lowest form. The values here count from the slab as it was prepared, unless they say otherwise.", "definitions": "Energies are electronic ones, in eV, with no zero-point term. A binding energy, a top and a reaction energy count from the surface and the molecule apart, and are negative where they lie lower. A reaction's top is its highest saddle, or what stands in for one, and its products may lie higher still. Its barrier is that top above the whole molecule's bound state, as it's given. No barrier was searched between that state and the gas or a path's start, so the desorption barrier is taken as the binding's size. A reaction's values are those of the site where its path was followed, and its product may lie lower at another. A table of the fastest reaction's rates takes each method's own fastest at each temperature. A star marks what is bound to the surface, and ·H a molecule or ligand that has taken up a hydrogen.", "rates": {"about": "Rates are by transition-state theory, from each named method's energies on r²SCAN+rVV10's structures, with a value for each temperature. The spread is the range of the methods' logarithms. rev-vdW-DF2 and optB88-vdW are close kin, so their agreement shows little. Gases are ideal, with their translation, rigid rotation, symmetry number and spin. Calculated vibrations are r²SCAN+rVV10's harmonic ones, of the whole molecule and of the surface's light atoms that it engages. A small imaginary one counts as real, and any under 50 cm⁻¹ is raised to that. Estimated vibrations come from a rule of ours, which turns a gas's rigid motions into soft vibrations and is fitted to calculated ones, so their prefactors are only typical ones. On 919 calculated states, most of them outside that fit, it misses the free energy's thermal part by 12% on average (about 13-fold in a rate at 280 °C), and by far more with bulky ligands, so it's shifted to match a like calculated state where there is one. Where H₂ meets a precursor's fragment, the estimate for a top or an added product is instead the median of the like calculated ones, which misses those by 7% on average. Every site is taken to cover 0.2 nm², to match the calculated one, to ignore its neighbours and to trap each molecule that strikes it while it's empty. Desorption follows from that by detailed balance. “At once” marks a constant over kT/h, about 10¹³ s⁻¹, where this theory fails and no spread is given. A reaction's rate is how fast an unreacted site is converted for good, if that were its only reaction. A product can fall back until its by-product leaves, or until a further step uses it up, which is assumed to take a second. Only the time that a site spends unreacted is counted, so a rate can exceed that step's. An H atom that splits off an arriving molecule on a metal is assumed not to return. The rate includes the wait for a molecule, so it can't exceed the collisions, and methods that all reach that limit may still differ on the barrier. Tunnelling, other conformers and a weakly bound molecule's free gliding are left out, so the spread isn't the whole error. These are single steps on an ideal face, and not rates of growth.", "celsius": [150, 250, 350], "pressures_Pa": {"precursor": 10, "co-reactant": 100}}, "surfaces": {"TiN(100)": {"is": "bare TiN(100)", "work_function_eV": {"r²SCAN+rVV10": 2.79}}, "SiO₂": {"is": "amorphous SiO₂ with 4.1 OH per nm²", "note": "This is one patch of 1.5 nm² of one glass, whose sites differ from each other and from other patches'. It has strained small rings, and hollows about 5 Å deep.", "slab's_band_edges_from_the_vacuum_eV": {"r²SCAN+rVV10": {"highest_filled": -8.15, "lowest_empty": -1.93}, "HSE06-D3(BJ)": {"highest_filled": -9.09, "lowest_empty": -1.75}}}}, "precursor_on_the_clean_surfaces": {"TiN(100)": {"cell": "1.16 nm², 104 atoms before the gas, 3×3 k-points and 510 eV", "doubts": ["Some of these results are doubtful; see the notes after them."], "whole_molecule": {"held_by": "1 bond between its Mo and the face's N, 1 bond between its C and the face's Ti and 2 bonds between its H and the face's Ti", "shortest_distances_Å": {"its Mo to the face's N": 2.15, "its C to the face's Ti": 2.34, "its H to the face's Ti": 1.98}, "its_most_stretched_bond": "Mo–C, by 103%", "bader_charge_of_the_bound_molecule_e": -0.88, "binding_energy_eV": {"r²SCAN+rVV10": -2.17, "rev-vdW-DF2": -1.79, "optB88-vdW": -2.03, "spread": "0.38 eV (18%)"}, "vibrations": "calculated"}, "fastest_reaction_by_r²SCAN+rVV10_at_250_C": {"equation": "MoCp₂H₂ → MoH₂(C₅H₅)* + C₅H₅*", "doubts": ["Some of these results are doubtful; see the notes after them."], "sort": "scission of its Mo–C₅H₅ bond", "lengths_at_its_top_Å": {"Mo–C, parting": 5.2}, "bader_charge_of_the_gas's_atoms_at_its_end_e": -0.97, "barrier_eV": {"r²SCAN+rVV10": 0.09, "rev-vdW-DF2": 0.12, "optB88-vdW": 0.07, "spread": "0.05 eV"}, "reaction_energy_eV": {"r²SCAN+rVV10": -2.32, "rev-vdW-DF2": -1.91, "optB88-vdW": -2.2, "spread": "0.41 eV (18%)"}, "vibrations": "calculated", "log10_prefactor_per_second_at_250_C": 13.2, "notes_on_the_results": {"doubts": ["By r²SCAN+rVV10 at 250 °C its product mostly falls back, so its rate rests on the assumed further step, and would be higher if that is quicker.", "One of its bonds parts where no saddle was located, so its saddle is that of another stage.", "On its path the molecule comes near its periodic image, so the values include that contact."]}}, "log10_rate_of_the_fastest_reaction_per_site_per_second": {"r²SCAN+rVV10": [2.0, 1.8, 1.6], "rev-vdW-DF2": [1.6, 1.4, 1.2], "optB88-vdW": [2.2, 1.9, 1.7], "spread": [0.6, 0.5, 0.5]}, "other_reactions": [{"equation": "MoCp₂H₂ → C₁₀H₁₁Mo* + H*, by C–H scission, with the H going to the face's N", "doubts": ["Some of these results are doubtful; see the notes after them."], "r²SCAN+rVV10": {"reaction_energy_eV": -1.12}, "notes_on_the_results": {"doubts": ["At 250 °C its product mostly falls back.", "On its path the molecule comes near its periodic image, so the values include that contact."]}}], "notes_on_the_results": {"doubts": ["The bound molecule comes within 2.2 Å of its periodic image, so its energy includes that contact.", "The bound molecule has a bond far longer than in the gas (Mo–C, by 103%), so it's only loosely called whole. Its binding, and the barriers that count from it, are those of a molecule that has already opened or partly come apart."]}}, "SiO₂": {"cell": "1.45 nm², 101 atoms before the gas, 1×1 k-points and 540 eV", "whole_molecule": {"held_by": "3 dihydrogen bonds between its H and the face's H", "shortest_distances_Å": {"its H to the face's H": 1.71}, "bader_charge_of_the_bound_molecule_e": 0.11, "binding_energy_eV": {"r²SCAN+rVV10": -1.25, "rev-vdW-DF2": -1.16, "optB88-vdW": -1.42, "HSE06-D3(BJ)": -1.36, "ωB97M-V": -1.31, "spread": "0.26 eV (21%)"}, "vibrations": "calculated", "desorption": {"log10_prefactor_per_second_at_250_C": 17.3, "log10_rate_constant_per_second": {"r²SCAN+rVV10": [3.9, 6.5, 8.2], "rev-vdW-DF2": [5.0, 7.4, 9.0], "optB88-vdW": [1.9, 4.9, 6.9], "HSE06-D3(BJ)": [2.5, 5.4, 7.3], "ωB97M-V": [3.2, 5.9, 7.7], "spread": [3.1, 2.5, 2.1]}}}, "fastest_reaction_by_r²SCAN+rVV10_at_250_C": {"equation": "O–H* + MoCp₂H₂ → O–MoH(C₅H₅)₂* + H₂", "doubts": ["Some of these results are doubtful; see the notes after them."], "sort": "exchange of its H with the face's O–H", "lengths_at_its_top_Å": {"O–H, parting": 2.14, "Mo–H, parting": 2.48, "H–H, forming": 0.76, "Mo–O, forming": 2.92}, "barrier_eV": {"r²SCAN+rVV10": 1.46, "rev-vdW-DF2": 1.37, "optB88-vdW": 1.24, "HSE06-D3(BJ)": 1.62, "ωB97M-V": 1.51, "spread": "0.38 eV (26%)"}, "reaction_energy_with_the_by_product_in_the_gas_eV": {"r²SCAN+rVV10": -0.87, "rev-vdW-DF2": -0.86, "optB88-vdW": -1.23, "HSE06-D3(BJ)": -0.81, "ωB97M-V": -0.92, "spread": "0.42 eV (48%)"}, "desorption_barrier_of_the_by_product_eV": {"r²SCAN+rVV10": 0.06, "rev-vdW-DF2": 0.06, "optB88-vdW": 0.08, "HSE06-D3(BJ)": 0.08, "ωB97M-V": 0.08, "spread": "0.02 eV"}, "vibrations": "calculated", "log10_prefactor_per_second_at_250_C": 13.0, "notes_on_the_results": {"doubts": ["Bonds changed as its surface was relaxed, so that may differ from its description."]}}, "log10_rate_of_the_fastest_reaction_per_site_per_second": {"r²SCAN+rVV10": [-3.8, -2.7, -2.3], "rev-vdW-DF2": [-3.3, -2.7, -2.3], "optB88-vdW": [-1.0, 0.9, 0.8], "HSE06-D3(BJ)": [-5.5, -3.2, -2.7], "ωB97M-V": [-4.3, -2.7, -2.3], "spread": [4.5, 4.1, 3.5]}, "other_reactions": [{"equation": "O–H* + MoCp₂H₂ → O–MoH₂(C₅H₅)* + CpH", "r²SCAN+rVV10": {"reaction_energy_with_the_by_product_in_the_gas_eV": 1.22}}]}}, "co_reactant_on_the_clean_surface": {"TiN(100)": {"cell": "1.16 nm², 104 atoms before the gas, 3×3 k-points and 510 eV", "whole_molecule": {"held_by": "no bond or hydrogen bond, going by distances", "shortest_distances_Å": {"its H to the face's Ti": 2.24}, "bader_charge_of_the_bound_molecule_e": -0.02, "binding_energy_eV": {"r²SCAN+rVV10": -0.18, "rev-vdW-DF2": -0.12, "optB88-vdW": -0.13, "spread": "0.06 eV (33%)"}, "vibrations": "calculated", "desorption": {"log10_rate_constant_per_second": {"r²SCAN+rVV10": ["at once", "at once", "at once"], "rev-vdW-DF2": ["at once", "at once", "at once"], "optB88-vdW": ["at once", "at once", "at once"]}}}, "fastest_reaction_by_r²SCAN+rVV10_at_250_C": {"equation": "H₂ → H* + H*, on the face's metal atoms", "doubts": ["Some of these results are doubtful; see the notes after them."], "sort": "scission of its H–H bond on the face's metal atoms", "lengths_at_its_top_Å": {"H–H, parting": 1.4}, "bader_charge_of_the_gas's_atoms_at_its_end_e": -1.01, "barrier_eV": {"r²SCAN+rVV10": 1.18, "rev-vdW-DF2": 1.27, "optB88-vdW": 1.26, "spread": "0.09 eV (8%)"}, "top_eV": {"r²SCAN+rVV10": 1.01, "rev-vdW-DF2": 1.16, "optB88-vdW": 1.13, "spread": "0.15 eV (15%)"}, "reaction_energy_eV": {"r²SCAN+rVV10": 0.34, "rev-vdW-DF2": 0.64, "optB88-vdW": 0.52, "spread": "0.30 eV (88%)"}, "vibrations": "calculated", "log10_prefactor_per_second_at_250_C": 12.2, "notes_on_the_results": {"doubts": ["By r²SCAN+rVV10 at 250 °C its H could return within a second, so its rate holds only if that H is carried off."]}}, "log10_rate_of_the_fastest_reaction_per_site_per_second": {"r²SCAN+rVV10": [-7.3, -5.1, -3.6], "rev-vdW-DF2": [-9.1, -6.6, -4.8], "optB88-vdW": [-8.8, -6.3, -4.6], "spread": [1.8, 1.5, 1.2]}, "other_reactions": [{"equation": "H₂ → H* + H*, with one H going to the face's N", "r²SCAN+rVV10": {"top_eV": 0.68, "reaction_energy_eV": 0.59}, "notes_on_the_results": {"doubts": ["At 250 °C its product mostly falls back."]}}]}}, "co_reactant_on_what_the_precursor_leaves_at_250_C": {"SiO₂": {"the_fragment": "It's the product of O–H* + MoCp₂H₂ → O–MoH(C₅H₅)₂* + H₂. The fragment is taken as given. By r²SCAN+rVV10 at 250 °C and 10 Pa it forms at 10^-2.7 s⁻¹ for each site. That first reaction has doubts of its own. An atom that is called the face's may be the fragment's.", "cell": "1.45 nm², 122 atoms before the gas, 1×1 k-points and 540 eV", "whole_molecule": {"held_by": "no bond or hydrogen bond, going by distances", "shortest_distances_Å": {"its H to the face's H": 2.27}, "bader_charge_of_the_bound_molecule_e": 0.0, "binding_energy_eV": {"r²SCAN+rVV10": -0.14, "rev-vdW-DF2": -0.14, "optB88-vdW": -0.16, "HSE06-D3(BJ)": -0.17, "ωB97M-V": -0.14, "spread": "0.03 eV (21%)"}, "vibrations": "calculated", "desorption": {"log10_prefactor_per_second_at_250_C": 13.1, "log10_rate_constant_per_second": {"r²SCAN+rVV10": [12.6, 12.7, 12.7], "rev-vdW-DF2": [12.5, 12.6, 12.7], "optB88-vdW": [12.3, 12.5, 12.6], "HSE06-D3(BJ)": [12.2, 12.4, 12.5], "ωB97M-V": [12.5, 12.6, 12.7], "spread": [0.4, 0.3, 0.2]}}}, "fastest_reaction_by_r²SCAN+rVV10_at_250_C": {"equation": "MoH(C₅H₅)₂* + H₂ → MoH₂(C₅H₅)₂* + H*, with that H on an atom that held the fragment, and then MoC₁₀H₁₂ leaves to the gas", "doubts": ["Its top is the highest structure on the lowest way through all that DFT's search calculated, and may be no true saddle.", "Some of these results are doubtful; see the notes after them."], "sort": "scission of its H–H bond across the fragment's bond to the face", "lengths_at_its_top_Å": {"H–H, parting": 0.76, "H–O, forming": 2.15, "Mo–H, forming": 2.48}, "barrier_eV": {"r²SCAN+rVV10": 1.22, "rev-vdW-DF2": 1.21, "optB88-vdW": 1.22, "HSE06-D3(BJ)": 1.23, "ωB97M-V": 1.26, "spread": "0.05 eV (4%)"}, "top_eV": {"r²SCAN+rVV10": 1.08, "rev-vdW-DF2": 1.07, "optB88-vdW": 1.06, "HSE06-D3(BJ)": 1.07, "ωB97M-V": 1.12, "spread": "0.06 eV (6%)"}, "reaction_energy_with_the_by_product_in_the_gas_eV": {"r²SCAN+rVV10": 0.87, "rev-vdW-DF2": 0.86, "optB88-vdW": 1.23, "HSE06-D3(BJ)": 0.81, "ωB97M-V": 0.92, "spread": "0.42 eV (48%)"}, "desorption_barrier_of_the_by_product_eV": {"r²SCAN+rVV10": 1.19, "rev-vdW-DF2": 1.1, "optB88-vdW": 1.38, "HSE06-D3(BJ)": 1.29, "ωB97M-V": 1.21, "spread": "0.28 eV (24%)"}, "vibrations": "calculated", "log10_prefactor_per_second_at_250_C": 11.6, "notes_on_the_results": {"doubts": ["An approximate top stands in for its transition state, so its rate is rough.", "Its by-product was taken away and the rest relaxed. A short scan of any bond that held it met nothing harder than the reaction itself, but no saddle was searched for, so the rate is an upper limit."]}}, "log10_rate_of_the_fastest_reaction_per_site_per_second": {"r²SCAN+rVV10": [-9.2, -6.6, -4.8], "rev-vdW-DF2": [-9.0, -6.5, -4.7], "optB88-vdW": [-8.9, -6.4, -4.6], "HSE06-D3(BJ)": [-9.0, -6.4, -4.7], "ωB97M-V": [-9.7, -7.0, -5.1], "spread": [0.8, 0.6, 0.5]}, "other_reactions": [{"equation": "MoH(C₅H₅)₂* + H₂ → MoH₂(C₅H₅)* + CpH", "doubts": ["Some of these results are doubtful; see the notes after them."], "r²SCAN+rVV10": {"top_eV": 1.73, "reaction_energy_with_the_by_product_in_the_gas_eV": 2.04}, "notes_on_the_results": {"doubts": ["Its top is a constrained structure, and no saddle."]}}]}}, "comparison": {"about": "These are calculated steps on ideal slabs, and no forecast of whether or where a film grows, even where the methods agree. A rule that we built on such steps called 22 of 50 published cases of selective deposition rightly (44%), where always saying “no selectivity” gets 25. What follows comes from the same states as the rates above. The precursor's uptake is how often an empty site gains it for at least a second. Where the bound molecule stays that long, every collision is assumed to count, less any that a calculated saddle before that state turns back. Otherwise it's the collisions times the chance of its likeliest reaction that leaves its central atom there. It has a range where a product can fall back or carry that atom off, or where the whole molecule, if it ignored its neighbours, would fill most sites but leaves within a second, as the further step that uses that state up takes a second or no time. Where r²SCAN+rVV10 has a by-product leave within that second, its calculated exit is the further step, and gives no range.", "log10_of_the_precursor's_uptake_on_TiN(100)_over_that_on_SiO₂": {"r²SCAN+rVV10": ["0.0 to 7.5", 6.9, 6.4], "rev-vdW-DF2": ["4.5 to 7.5", 6.8, "4.3 to 6.5"], "optB88-vdW": ["0.0 to 2.9", 3.2, 3.1], "spread": [4.6, 3.7, 3.4]}, "at_250_C": "By r²SCAN+rVV10, on TiN(100) the precursor binds by 2.2 eV and stays, and is assumed to be taken up at every collision, which is an upper limit, as any barrier on its way in is left out. On TiN(100) its bound state already has a bond far longer than in the gas, and so is partly reacted. On SiO₂ the precursor is taken up by reacting (O–H* + MoCp₂H₂ → O–MoH(C₅H₅)₂* + H₂), at about 10^-3 s⁻¹. Its calculated uptake is at least tenfold faster on TiN(100) by all 3 methods. It's over 1 s⁻¹ on both by optB88-vdW."}, "run_times": {"about": "Measured hours of all the calculations that this pair draws on, most of which other records share. A card is a GPU.", "programs": ["dft", "dft", "PET-MAD-S 1.6.0", "simple-dftd3 1.7"], "r²SCAN+rVV10": {"core_hours": 733.91, "card_hours": 0.46}, "rev-vdW-DF2": {"core_hours": 34.25}, "optB88-vdW": {"core_hours": 39.7}, "HSE06-D3(BJ)": {"core_hours": 12.56, "card_hours": 0.06}, "ωB97M-V": {"core_hours": 52.5, "card_hours": 0.17}, "searches, and other runs": {"core_hours": 256.76, "card_hours": 0.18}}}